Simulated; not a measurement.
{"formula": "Zr3GeO8", "space_group": "I-42m", "property": "Seebeck coefficient against doping and temperature", "of": {"carriers": "holes"}, "method": {"name": "Boltzmann equation at a constant relaxation time, on r²SCAN's bands with spin–orbit coupling", "program": "The DFT code and BoltzTraP2 26.3.1", "known_error": "In our only tests with gaps over 1 eV in r²SCAN, on three oxides and TiCoSb, whose gaps reach 2.2 eV, it fell short of all 14 measured coefficients, typically by a third."}, "notes": ["BoltzTraP2 interpolated the bands from 139 k-points that symmetry leaves distinct, and misses further points near the edges by about 1 meV.", "Each mass is that of one parabolic band with as many holes and the same conductivity or Seebeck coefficient.", "The values without an axis are for grains of all orientations side by side.", "While one sign of carrier conducts, the coefficient depends on how the relaxation time changes with energy, and not on its length. The second set of values has scattering in proportion to the density of states, which in doped crystals missed measurements by more, nearly always falling short, and sometimes had the wrong sign.", "Doping only moves the Fermi level in the static crystal's bands, which is crude at 10²¹ per cm³. Phonon drag and polarons are left out, and whether the crystal can be so doped or so heated isn't calculated.", "The remaining notes are on the crystal's structure and ground state.", "The gap in r²SCAN is typically 20 to 30% too narrow, by our tests."], "caution": "Some of these results are doubtful; see the notes after them.", "structure": {"cell": {"a": 5.015, "c": 10.493}, "sites": [["Zr", "2a", 0, 0, 0], ["Zr", "4d", 0, 0.5, 0.25], ["Ge", "2b", 0, 0, 0.5], ["O", "8i", 0.1961, 0.1961, 0.1598], ["O", "8i", 0.2132, 0.2132, 0.4113]], "relaxed_in": "r²SCAN", "starting_structure": "a measured one from the Crystallography Open Database"}, "values": {"net_doping_per_cm3": [1e+18, 1e+19, 1e+20, 1e+21], "seebeck_coefficient_microvolt_per_K": {"300 K": [697, 499, 308, 157], "600 K": [815, 616, 419, 230], "900 K": [855, 657, 459, 262]}, "seebeck_coefficient_with_scattering_by_density_of_states_microvolt_per_K": {"300 K": [594, 396, 206, 61], "600 K": [722, 524, 328, 152], "900 K": [794, 596, 399, 211]}, "seebeck_coefficient_by_axis_microvolt_per_K": {"a": {"300 K": [683, 485, 293, 142], "600 K": [804, 605, 408, 222], "900 K": [852, 654, 456, 261]}, "c": {"300 K": [720, 523, 332, 179], "600 K": [829, 631, 433, 240], "900 K": [858, 660, 462, 263]}}, "conductivity_over_relaxation_time_1e18_per_ohm_m_s": {"300 K": [0.011, 0.11, 1.0, 9.3], "600 K": [0.0083, 0.083, 0.82, 7.8], "900 K": [0.0068, 0.068, 0.67, 6.5]}, "conductivity_over_relaxation_time_by_axis_1e18_per_ohm_m_s": {"a": {"300 K": [0.01, 0.1, 0.98, 8.0], "600 K": [0.007, 0.07, 0.69, 6.3], "900 K": [0.0055, 0.055, 0.55, 5.2]}, "c": {"300 K": [0.012, 0.12, 1.2, 12], "600 K": [0.011, 0.11, 1.1, 11], "900 K": [0.0093, 0.093, 0.92, 9.0]}}, "fermi_level_below_the_valence_band_top_eV": {"300 K": [-0.14, -0.08, -0.01, 0.07], "600 K": [-0.35, -0.23, -0.11, 0.02], "900 K": [-0.59, -0.41, -0.23, -0.04]}, "conductivity_mass_in_electron_masses": {"300 K": [2.6, 2.6, 2.7, 3.0], "600 K": [3.4, 3.4, 3.4, 3.6], "900 K": [4.2, 4.2, 4.2, 4.4]}, "seebeck_mass_in_electron_masses": {"300 K": [4.8, 4.8, 5.0, 6.5], "600 K": [6.0, 6.0, 6.1, 6.2], "900 K": [5.5, 5.5, 5.5, 5.4]}, "highest_power_factor_over_relaxation_time_1e10_W_per_m_K2_s": {"300 K": 23, "600 K": 41, "900 K": 44}, "doping_at_that_power_factor_per_cm3": {"300 K": 1e+21, "600 K": 1e+21, "900 K": 1e+21}, "seebeck_coefficient_at_that_power_factor_microvolt_per_K": {"300 K": 157, "600 K": 230, "900 K": 262}, "gap_of_these_bands_eV": 4.6}, "ground_state": {"method": "r²SCAN", "program": "dft", "energy_above_hull_meV_per_atom": 2, "magnetic_order": "none"}, "notes_on_the_results": {"notes": ["The bands have a gap of 4.60 eV, against a gap of 4.60 eV without spin–orbit coupling.", "Within 0.3 eV of their top, the valence bands have maxima at the zone-boundary point k = (0, 0, 1) (one valley, shared by 2 bands) and at Γ (one valley, 0.24 eV lower). Here k is in the reciprocal axes of the conventional cell. Valleys with a barrier of under 15 meV between them count as one.", "The highest power factor is sought among the dopings of 10¹⁷ to 10²¹ per cm³ that give the coefficient the carriers' own sign, and leave the Fermi level within 0.5 eV of the gap. At 300, 600 and 900 K it is still rising at one of those limits."]}, "run_times": {"this_property": ["r²SCAN+SOC single point with band energies, 2 runs (12 atoms, 75 k-points): 34 s (bands at 38 k-points) and 37 s (bands at 141 k-points) on 16 vCPUs (AMD EPYC).", "BoltzTraP2, band interpolation and Boltzmann transport (12 atoms, 24 bands, 139 irreducible k-points): 13 s on 4 vCPUs (AMD EPYC).", "BoltzTraP2, band interpolation and search for valleys (12 atoms, 24 bands, 139 irreducible k-points): 3 s on 4 vCPUs (AMD EPYC).", "Together these used 20 vCPU-minutes."]}}